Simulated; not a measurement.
{"formula": "Zr5BN4", "space_group": "I4/m", "property": "surface energy and work function", "of": {"face": "(1 0 0)", "terminations": ["ZrN, with ZrB at 0.74 Å beneath it as cut", "ZrN, with ZrN at 0.76 Å, ZrN at 1.48 Å and ZrB at 2.22 Å beneath it as cut"]}, "method": {"name": "r²SCAN on a slab", "program": "dft", "known_error": "In our r²SCAN tests, work functions were 0.2 eV too low on average and up to 0.7 (37 faces of 16 crystals), and five elements' mean surface energies within 21% of measurement; compounds' are untested."}, "notes": ["The surface stress is rough: in our test on one face of a metal, it went from 0.8 to 1.9 N/m with the mesh and the thickness.", "The cut breaks 41.1 Zr–Zr (3.27 to 3.30 Å), 20.5 Zr–N (2.30 to 2.34 Å) and 2.9 Zr–B (2.33 Å) bonds per nm², for the two new faces together.", "The slab's two sides differ, so its energy and stress are their means, and any pair of numbers is in the order of the terminations.", "The slab is bare and stoichiometric. A learned potential (PET-OMat) chose its cut and starting positions, from which r²SCAN relaxed it, with its middle held. A reconstruction may have been missed, and no other thickness was tried."], "structure": {"cell": {"a": 7.36, "c": 4.629}, "sites": [["Zr", "2a", 0, 0, 0], ["Zr", "8h", 0.1989, 0.4009, 0], ["B", "2b", 0, 0, 0.5], ["N", "8h", 0.1024, 0.6983, 0]], "relaxed_in": "r²SCAN", "starting_structure": "a calculated one from the Alexandria database", "slab": {"atoms": 30, "thickness_A": 11.0, "surface_cell": {"a": 4.63, "b": 7.36, "gamma": 90.0}}}, "values": {"mean_surface_energy_J_per_m2": 2.03, "work_function_eV": [2.78, 2.18], "mean_tensile_surface_stress_averaged_over_directions_N_per_m": 1.2, "outer_atoms_move_out_from_slab_middle_A": [{"N": -0.13, "Zr": -0.1}, {"N": -0.05, "Zr": -0.09}]}, "ground_state": {"method": "r²SCAN", "program": "dft", "energy_above_hull_meV_per_atom": 20, "magnetic_order": "none"}, "notes_on_the_results": {"notes": ["Another cut of this face gives 2.1 J/m², as the mean of its two sides.", "Another cut of this face gives 2.12 J/m²."]}, "run_times": {"this_property": ["The learned potential PET-OMat, first guess at the structure, which DFT may not use (10 atoms): 9 s on 4 vCPUs (Intel Xeon).", "The learned potential PET-OMat, screening and relaxations of candidate slabs, 4 runs (at most 112 atoms): from 29 s (1 face) to 3.2 min (14 faces) on 16 vCPUs, summing to 5.0 min.", "r²SCAN relaxation in a fixed cell, 5 runs (cell with vacuum): from 25 s (30 atoms, 64 k-points, 6 steps) to 83 s (60 atoms, 24 k-points, 6 steps) on 16 vCPUs (AMD EPYC), summing to 4.8 min.", "r²SCAN single point, 5 runs: from 29 s (30 atoms, 144 k-points, cell with vacuum) to 99 s (60 atoms, 48 k-points, cell with vacuum) on 16 vCPUs (AMD EPYC), summing to 5.2 min.", "r²SCAN single point, 3 runs (10 atoms): from 62 s (1,680 k-points) to 2.0 min (1,872 k-points) on 4 vCPUs (Intel Xeon), summing to 5.0 min.", "r²SCAN single point (30 atoms, 96 k-points, cell with vacuum): 4 s on one H100 GPU.", "Together these used 4.3 vCPU-hours and 4 s of an H100.", "These runs were for 5 cuts of its faces together."]}}